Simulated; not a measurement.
{"material": "Pd₂Ge on ZnTe(001)", "family": "semiconductors under one contact", "design": {"semiconductor": "ZnTe", "face": "(001)", "contact": "Pd2Ge"}, "name": "Pd₂Ge on ZnTe(001)", "semiconductor": "ZnTe", "semiconductor_face": "(001)", "contact": "Pd2Ge", "contact_structure": "Fe₂P type", "contact_space_group": "P-62m", "spin": "none, so any magnetic order is left out", "terminating_element": null, "segregated_element": null, "method": "Periodic cells of alternating semiconductor and contact, each with two interfaces and its own orientation of the contact, which takes the strain. The learned potential PET-MAD chose each cell's endings and arrangement. Our DFT code then relaxed all but the semiconductor's middle in r²SCAN (PAW, 480 eV). A barrier joins r²SCAN's Fermi level to the bulk's HSE06 band edges through the electrostatic potential in that middle, with spin–orbit coupling in the valence edge. It and the interface energy are means of the cell's two interfaces. The interface energy is against the bulk semiconductor and the strained contact, whose strain energy is the learned potential's, at the chemical potentials given, which are in the middle of any range that is left free, and against the pure element for any added atoms. That with no reservoir has each cell at the potentials that favour it least, of those that the two crystals allow. A relaxation has settled once its forces are under 0.12 eV/Å and the next step promises under 0.03 eV, or once they are under 0.35 eV/Å and two steps have gained under 0.03 eV.", "check_against_measurements": {"summary": "The calculated electron barriers were compared with 84 published values, for cleanly laid metals and a few silicides on 16 semiconductors, and their difference between two semiconductors under one contact was 0.42 eV off (root mean square), or 0.38 eV without two partly finished cases. Diamond, SiC, GaN and ZnO were then set aside, as their barriers had been 0.6 to 1.2 eV off in separate checks of changing the contact, and on the other eleven it was 0.30 eV off, against 0.58 eV for predicting none, with barriers that were 0.16 eV too low on average, and nearly 0.4 eV on ZnS, ZnTe and CdTe. The difference between two contacts on one III–V crystal was worse than predicting none, and so was that between two nitrides or other such compounds on Si or Ge. On Ge, counting a later comparison, six of the seven contacts that were calculated under 0.35 eV measure 0.49 to 0.60. The ordered alloys, InAs, GaSb, AlSb, AlP, BP, BAs, BeTe, CdSe, the polar faces of CdS, compound contacts on any of these but Si and Ge, hole barriers, interface energies and the effect of changing the face are unchecked.", "properties": {"electron barrier": {"bar": "missed, with an error in a change of 0.42 eV, against a bar of 0.40 and 1.50 for predicting no change, once two partly finished cases are counted", "least_change_taken_as_resolved": "0.45 eV"}}, "failed": {"a barrier's change between two contacts on one III–V crystal": "an error in a change of 0.22 eV, against a bar of 0.40 and 0.17 for predicting no change", "a barrier's change between two nitrides or other such compounds on Si or Ge": "an error in a change of 0.36 eV, against a bar of 0.40 and 0.26 for predicting no change"}}, "notes": ["every interface is clean and at 0 K; the search lets the outer 3 to 4 Å of each crystal mix, which for a reactive metal can take up most or all of the contact, as that may be only 11 Å thick", "the search is short and can miss the lowest arrangement, and the barriers have no image lowering or band bending", "the k-mesh is shifted to leave out the zone's centre, so states at a band's very edge aren't sampled; a negative barrier means that the Fermi level lies in the band, and its size is rough", "VASP supplied the band edges' small steps from the k-mesh to the true extrema, and the spin–orbit shift"], "caution": "Some of these results are doubtful; see the notes after them.", "electron_barrier_eV": 1.24, "hole_barrier_eV": 0.72, "hse06_band_gap_eV": 1.96, "interface_energy_J_per_m2": 0.96, "interface_energy_with_no_reservoir_J_per_m2": 1.32, "values_are": "means over the cells", "cells_without_a_result": 0, "barrier_standard_error_eV": 0.1, "barrier_standard_error_is": "from the 0.14 eV by which such a contact's cells usually scatter", "chemical_potentials_against_the_elements_eV": {"Zn": -0.57, "Te": -0.57, "Pd": -0.4, "Ge": -0.8}, "cells": [{"contact_face": "(10-10)", "contact_strains_percent": [2.3, -2.3], "area_angstrom2": 93.5, "formula": "Ge28Pd62Te40Zn36", "electron_barrier_eV": 1.33, "hole_barrier_eV": 0.63, "interface_energy_J_per_m2": 1.01, "k_mesh": [4, 4, 1], "largest_force_eV_per_angstrom": 0.057, "relaxation_settled": true, "thickest_mixed_layer_angstrom": 0.0, "contact_atoms": 90, "contact_atoms_over_3.6_angstrom_from_the_semiconductors": 63, "structure_from_the_learned_potential": {"lattice_angstrom": [[4.324, 8.647, 0.0], [-8.647, 4.324, 0.0], [-2.421, 2.194, 38.38]], "species": ["Pd", "Pd", "Pd", "Pd", "Pd", "Pd", "Pd", "Pd", "Ge", "Ge", "Ge", "Pd", "Pd", "Pd", "Pd", "Ge", "Pd", "Pd", "Pd", "Pd", "Te", "Te", "Te", "Te", "Te", "Zn", "Zn", "Zn", "Zn", "Zn", "Te", "Te", "Te", "Te", "Te", "Zn", "Zn", "Zn", "Zn", "Zn", "Te", "Te", "Te", "Te", "Te", "Zn", "Zn", "Zn", "Zn", "Zn", "Te", "Te", "Te", "Te", "Te", "Zn", "Zn", "Zn", "Zn", "Zn", "Te", "Te", "Te", "Te", "Te", "Zn", "Zn", "Zn", "Zn", "Zn", "Te", "Te", "Te", "Te", "Te", "Zn", "Zn", "Zn", "Zn", "Zn", "Te", "Te", "Te", "Te", "Te", "Zn", "Zn", "Zn", "Zn", "Zn", "Te", "Te", "Te", "Te", "Te", "Zn", "Pd", "Pd", "Pd", "Pd", "Pd", "Ge", "Pd", "Ge", "Ge", "Ge", "Pd", "Pd", "Pd", "Pd", "Pd", "Pd", "Pd", "Pd", "Ge", "Ge", "Ge", "Ge", "Pd", "Pd", "Pd", "Pd", "Pd", "Pd", "Pd", "Pd", "Ge", "Ge", "Ge", "Ge", "Pd", "Pd", "Pd", "Pd", "Pd", "Pd", "Pd", "Pd", "Ge", "Ge", "Ge", "Ge", "Pd", "Pd", "Pd", "Pd", "Pd", "Pd", "Pd", "Pd", "Ge", "Ge", "Ge", "Ge", "Pd", "Pd", "Pd", "Pd", "Pd", "Pd", "Pd", "Pd", "Ge", "Ge", "Ge", "Ge"], "cartesian_positions_angstrom": [[-2.894, 11.711, -14.338], [2.305, 6.366, -14.218], [-3.887, 4.266, -14.182], [-0.768, 5.379, -14.143], [-0.609, 10.502, -13.064], [-4.077, 9.499, -12.961], [1.403, 4.066, -12.774], [-1.786, 3.134, -12.623], [-5.935, 4.479, -12.814], [0.446, 6.999, -12.651], [-4.739, 11.963, -12.703], [-4.924, 6.762, -12.553], [0.529, 1.313, -12.556], [1.871, 9.038, -12.482], [-1.805, 7.925, -12.431], [-2.686, 5.644, -12.458], [-2.739, 11.459, -11.352], [2.329, 6.433, -11.248], [-0.606, 5.427, -11.127], [-4.238, 4.244, -11.112], [-2.165, 9.081, -10.082], [-6.438, 8.398, -10.129], [-2.012, 3.467, -9.852], [2.113, 8.651, -9.806], [-6.594, 4.86, -9.724], [-4.264, 8.624, -8.538], [0.108, 4.37, -8.479], [-0.106, 8.706, -8.43], [-4.273, 4.302, -8.421], [4.249, 8.623, -8.252], [-0.02, 10.825, -6.855], [-4.278, 6.499, -6.924], [-4.331, 10.734, -6.886], [0.011, 2.214, -6.834], [-0.019, 6.505, -6.937], [2.162, 6.486, -5.35], [-2.162, 2.162, -5.35], [-2.162, 6.486, -5.35], [-2.162, 10.809, -5.35], [-6.486, 6.486, -5.35], [2.162, 8.647, -3.822], [-2.162, 4.324, -3.822], [-2.162, 8.647, -3.822], [-6.486, 4.324, -3.822], [-6.486, 8.647, -3.822], [-4.324, 8.647, -2.293], [0.0, 0.0, -2.293], [0.0, 4.324, -2.293], [0.0, 8.647, -2.293], [-4.324, 4.324, -2.293], [-4.324, 10.809, -0.764], [0.0, 2.162, -0.764], [0.0, 6.486, -0.764], [0.0, 10.809, -0.764], [-4.324, 6.486, -0.764], [-2.162, 6.486, 0.764], [-2.162, 10.809, 0.764], [-6.486, 6.486, 0.764], [2.162, 6.486, 0.764], [-2.162, 2.162, 0.764], [-2.162, 8.647, 2.293], [-6.486, 4.324, 2.293], [-6.486, 8.647, 2.293], [2.162, 8.647, 2.293], [-2.162, 4.324, 2.293], [0.0, 4.324, 3.822], [0.0, 8.647, 3.822], [-4.324, 4.324, 3.822], [-4.324, 8.647, 3.822], [-8.647, 4.324, 3.822], [0.0, 6.486, 5.35], [0.0, 10.809, 5.35], [-4.324, 6.486, 5.35], [-4.324, 10.809, 5.35], [0.0, 2.162, 5.35], [-6.492, 6.514, 6.871], [2.156, 6.448, 6.886], [-2.163, 2.132, 6.869], [-2.152, 6.512, 6.857], [-2.157, 10.781, 6.879], [-2.105, 4.336, 8.348], [-6.544, 4.329, 8.361], [2.079, 8.615, 8.419], [-2.143, 8.631, 8.449], [-6.45, 8.637, 8.457], [-4.326, 4.577, 9.719], [4.247, 8.657, 9.899], [0.01, 4.269, 9.942], [-4.268, 8.623, 10.028], [-0.033, 8.787, 10.026], [-0.192, 2.121, 11.419], [-4.244, 2.45, 11.428], [-4.44, 10.832, 11.47], [-4.046, 6.429, 11.5], [0.278, 6.069, 11.951], [-6.573, 3.53, 12.308], [0.001, 8.585, 12.617], [-6.472, 6.265, 12.746], [-3.996, 10.156, 14.02], [-1.838, 3.432, 14.129], [1.146, 4.654, 14.086], [-5.219, 8.011, 14.079], [-0.676, 11.084, 14.106], [-1.944, 8.834, 14.134], [1.478, 9.8, 14.213], [0.378, 2.289, 14.322], [-1.226, 6.337, 14.214], [2.208, 7.326, 14.415], [-4.18, 5.258, 14.171], [-7.35, 4.149, 14.635], [-3.348, 7.536, 15.689], [-0.056, 8.516, 15.714], [-1.009, 0.926, 15.77], [-6.226, 6.491, 15.771], [-4.567, 11.553, 16.116], [0.676, 6.128, 16.06], [-5.34, 4.068, 16.058], [-2.476, 5.06, 15.993], [-3.317, 2.413, 16.466], [-2.292, 10.232, 16.356], [-0.041, 3.564, 16.502], [-5.625, 9.248, 16.333], [1.997, 7.998, 17.693], [-1.299, 6.816, 17.609], [-7.592, 4.741, 17.65], [-4.384, 5.886, 17.765], [-1.28, 1.834, 18.069], [-0.333, 9.405, 18.013], [-6.655, 7.322, 18.052], [-3.479, 8.419, 18.011], [-2.138, 4.179, 18.333], [-5.27, 3.176, 18.382], [1.089, 5.33, 18.407], [-4.278, 10.747, 18.426], [-3.143, 1.948, 19.922], [-2.087, 9.673, 19.975], [0.043, 3.11, 19.953], [-5.341, 8.531, 19.949], [-3.988, 4.65, 19.952], [-2.856, 12.137, 19.975], [-0.84, 5.584, 19.968], [2.404, 6.782, 19.937], [3.6, 8.984, 19.961], [0.134, 7.884, 19.923], [-6.242, 5.796, 19.968], [-2.93, 6.958, 19.97], [-2.171, 4.187, 21.566], [-5.221, 3.177, 21.525], [1.138, 5.304, 21.502], [-4.315, 10.741, 21.481], [-1.309, 1.859, 21.81], [-0.287, 9.415, 21.861], [-6.699, 7.291, 21.894], [-3.468, 8.418, 21.924], [-4.399, 5.904, 22.205], [-7.54, 4.691, 22.271], [-1.236, 6.806, 22.268], [1.949, 7.991, 22.183], [-3.316, 2.467, 23.488], [-2.321, 10.325, 23.54], [-0.108, 3.63, 23.432], [-5.521, 9.133, 23.55], [-2.464, 5.082, 23.927], [-5.373, 4.076, 23.868], [0.745, 6.118, 23.823], [-4.605, 11.532, 23.801]]}, "structure_relaxed_in_r2scan": {"lattice_angstrom": [[4.324, 8.647, 0.0], [-8.647, 4.324, 0.0], [-2.43, 2.199, 38.374]], "species": ["Pd", "Pd", "Pd", "Pd", "Pd", "Pd", "Pd", "Pd", "Ge", "Ge", "Ge", "Pd", "Pd", "Pd", "Pd", "Ge", "Pd", "Pd", "Pd", "Pd", "Te", "Te", "Te", "Te", "Te", "Zn", "Zn", "Zn", "Zn", "Zn", "Te", "Te", "Te", "Te", "Te", "Zn", "Zn", "Zn", "Zn", "Zn", "Te", "Te", "Te", "Te", "Te", "Zn", "Zn", "Zn", "Zn", "Zn", "Te", "Te", "Te", "Te", "Te", "Zn", "Zn", "Zn", "Zn", "Zn", "Te", "Te", "Te", "Te", "Te", "Zn", "Zn", "Zn", "Zn", "Zn", "Te", "Te", "Te", "Te", "Te", "Zn", "Zn", "Zn", "Zn", "Zn", "Te", "Te", "Te", "Te", "Te", "Zn", "Zn", "Zn", "Zn", "Zn", "Te", "Te", "Te", "Te", "Te", "Zn", "Pd", "Pd", "Pd", "Pd", "Pd", "Ge", "Pd", "Ge", "Ge", "Ge", "Pd", "Pd", "Pd", "Pd", "Pd", "Pd", "Pd", "Pd", "Ge", "Ge", "Ge", "Ge", "Pd", "Pd", "Pd", "Pd", "Pd", "Pd", "Pd", "Pd", "Ge", "Ge", "Ge", "Ge", "Pd", "Pd", "Pd", "Pd", "Pd", "Pd", "Pd", "Pd", "Ge", "Ge", "Ge", "Ge", "Pd", "Pd", "Pd", "Pd", "Pd", "Pd", "Pd", "Pd", "Ge", "Ge", "Ge", "Ge", "Pd", "Pd", "Pd", "Pd", "Pd", "Pd", "Pd", "Pd", "Ge", "Ge", "Ge", "Ge"], "cartesian_positions_angstrom": [[-2.89, 11.672, -14.341], [2.323, 6.347, -14.207], [-3.893, 4.263, -14.185], [-0.741, 5.35, -14.162], [-0.604, 10.489, -13.031], [-4.088, 9.487, -12.867], [1.442, 4.031, -12.766], [-1.779, 3.094, -12.665], [-5.931, 4.458, -12.843], [0.432, 6.98, -12.663], [-4.734, 11.956, -12.72], [-4.881, 6.718, -12.612], [0.545, 1.292, -12.562], [1.866, 9.01, -12.481], [-1.819, 7.884, -12.428], [-2.644, 5.586, -12.469], [-2.718, 11.467, -11.324], [2.313, 6.434, -11.22], [-0.55, 5.339, -11.145], [-4.255, 4.242, -11.103], [-2.171, 9.097, -10.099], [-6.441, 8.403, -10.127], [-2.038, 3.494, -9.829], [2.102, 8.638, -9.792], [-6.622, 4.899, -9.749], [-4.255, 8.64, -8.542], [0.086, 4.404, -8.484], [-0.124, 8.716, -8.437], [-4.3, 4.326, -8.442], [4.248, 8.642, -8.239], [-0.024, 10.841, -6.86], [-4.286, 6.51, -6.928], [-4.332, 10.746, -6.88], [0.01, 2.234, -6.829], [-0.019, 6.519, -6.919], [2.162, 6.486, -5.35], [-2.162, 2.162, -5.35], [-2.162, 6.486, -5.35], [-2.162, 10.809, -5.35], [-6.486, 6.486, -5.35], [2.162, 8.647, -3.822], [-2.162, 4.324, -3.822], [-2.162, 8.647, -3.822], [-6.486, 4.324, -3.822], [-6.486, 8.647, -3.822], [-4.324, 8.647, -2.293], [0.0, 0.0, -2.293], [0.0, 4.324, -2.293], [0.0, 8.647, -2.293], [-4.324, 4.324, -2.293], [-4.324, 10.809, -0.764], [0.0, 2.162, -0.764], [0.0, 6.486, -0.764], [0.0, 10.809, -0.764], [-4.324, 6.486, -0.764], [-2.162, 6.486, 0.764], [-2.162, 10.809, 0.764], [-6.486, 6.486, 0.764], [2.162, 6.486, 0.764], [-2.162, 2.162, 0.764], [-2.162, 8.647, 2.293], [-6.486, 4.324, 2.293], [-6.486, 8.647, 2.293], [2.162, 8.647, 2.293], [-2.162, 4.324, 2.293], [0.0, 4.324, 3.822], [0.0, 8.647, 3.822], [-4.324, 4.324, 3.822], [-4.324, 8.647, 3.822], [-8.647, 4.324, 3.822], [0.0, 6.486, 5.35], [0.0, 10.809, 5.35], [-4.324, 6.486, 5.35], [-4.324, 10.809, 5.35], [0.0, 2.162, 5.35], [-6.494, 6.524, 6.874], [2.156, 6.442, 6.887], [-2.163, 2.132, 6.878], [-2.151, 6.497, 6.865], [-2.157, 10.769, 6.878], [-2.101, 4.327, 8.365], [-6.556, 4.324, 8.336], [2.072, 8.608, 8.411], [-2.148, 8.619, 8.447], [-6.444, 8.642, 8.465], [-4.353, 4.578, 9.69], [4.247, 8.656, 9.88], [0.03, 4.263, 9.972], [-4.265, 8.64, 10.054], [-0.042, 8.78, 10.022], [-0.173, 2.099, 11.414], [-4.199, 2.434, 11.418], [-4.404, 10.854, 11.486], [-4.076, 6.396, 11.483], [0.348, 6.096, 11.995], [-6.534, 3.559, 12.303], [-0.015, 8.603, 12.602], [-6.464, 6.243, 12.741], [-4.011, 10.139, 14.04], [-1.81, 3.462, 14.189], [1.124, 4.624, 14.13], [-5.224, 8.0, 14.082], [-0.659, 11.093, 14.092], [-1.938, 8.875, 14.154], [1.49, 9.815, 14.219], [0.375, 2.251, 14.322], [-1.234, 6.383, 14.2], [2.197, 7.338, 14.347], [-4.17, 5.269, 14.166], [-7.343, 4.133, 14.642], [-3.336, 7.552, 15.706], [-0.026, 8.504, 15.72], [-1.024, 0.911, 15.768], [-6.229, 6.483, 15.778], [-4.602, 11.542, 16.103], [0.712, 6.125, 16.061], [-5.343, 4.065, 16.053], [-2.45, 5.087, 16.003], [-3.342, 2.412, 16.481], [-2.266, 10.233, 16.383], [-0.015, 3.505, 16.559], [-5.624, 9.222, 16.355], [1.975, 8.049, 17.729], [-1.29, 6.833, 17.603], [-7.618, 4.793, 17.674], [-4.381, 5.89, 17.759], [-1.292, 1.832, 18.072], [-0.34, 9.415, 18.024], [-6.639, 7.33, 18.066], [-3.504, 8.437, 18.028], [-2.13, 4.192, 18.33], [-5.299, 3.192, 18.385], [1.101, 5.346, 18.4], [-4.292, 10.769, 18.415], [-3.163, 1.972, 19.907], [-2.1, 9.688, 19.967], [0.044, 3.114, 19.944], [-5.345, 8.551, 19.953], [-3.992, 4.642, 19.947], [-2.876, 12.152, 19.97], [-0.827, 5.58, 19.962], [2.4, 6.786, 19.947], [3.582, 8.994, 19.977], [0.115, 7.888, 19.931], [-6.224, 5.804, 19.976], [-2.935, 6.958, 19.969], [-2.166, 4.192, 21.54], [-5.24, 3.173, 21.514], [1.141, 5.303, 21.505], [-4.309, 10.755, 21.486], [-1.334, 1.861, 21.811], [-0.298, 9.415, 21.862], [-6.71, 7.294, 21.886], [-3.469, 8.422, 21.909], [-4.395, 5.88, 22.222], [-7.536, 4.709, 22.27], [-1.22, 6.795, 22.286], [1.922, 8.007, 22.174], [-3.322, 2.464, 23.47], [-2.322, 10.333, 23.538], [-0.124, 3.606, 23.404], [-5.504, 9.114, 23.513], [-2.443, 5.051, 23.915], [-5.4, 4.06, 23.858], [0.802, 6.123, 23.819], [-4.63, 11.503, 23.826]]}}, {"contact_face": "(10-10)", "contact_strains_percent": [2.3, -6.2], "area_angstrom2": 112.2, "formula": "Ge35Pd80Te48Zn47", "electron_barrier_eV": 1.16, "hole_barrier_eV": 0.8, "interface_energy_J_per_m2": 0.9, "rough_electron_barriers_at_the_semiconductors_upper_and_lower_faces_from_the_field_in_its_middle_eV": [1.29, 1.03], "k_mesh": [4, 2, 1], "largest_force_eV_per_angstrom": 0.054, "relaxation_settled": true, "thickest_mixed_layer_angstrom": 0.3, "contact_atoms": 115, "contact_atoms_over_3.6_angstrom_from_the_semiconductors": 78, "structure_from_the_learned_potential": {"lattice_angstrom": [[4.324, 8.647, 0.0], [-8.647, 8.647, 0.0], [-0.756, -1.119, 39.554]], "species": ["Pd", "Pd", "Pd", "Pd", "Pd", "Pd", "Pd", "Pd", "Pd", "Pd", "Pd", "Ge", "Pd", "Ge", "Ge", "Ge", "Pd", "Pd", "Pd", "Ge", "Pd", "Pd", "Pd", "Pd", "Pd", "Zn", "Zn", "Zn", "Zn", "Pd", "Te", "Te", "Te", "Te", "Te", "Te", "Zn", "Zn", "Zn", "Zn", "Zn", "Zn", "Te", "Te", "Te", "Te", "Te", "Te", "Zn", "Zn", "Zn", "Zn", "Zn", "Zn", "Te", "Te", "Te", "Te", "Te", "Te", "Zn", "Zn", "Zn", "Zn", "Zn", "Zn", "Te", "Te", "Te", "Te", "Te", "Te", "Zn", "Zn", "Zn", "Zn", "Zn", "Zn", "Te", "Te", "Te", "Te", "Te", "Te", "Zn", "Zn", "Zn", "Zn", "Zn", "Zn", "Te", "Te", "Te", "Te", "Te", "Te", "Zn", "Zn", "Zn", "Zn", "Zn", "Zn", "Te", "Te", "Te", "Te", "Te", "Te", "Zn", "Zn", "Zn", "Zn", "Zn", "Zn", "Te", "Te", "Te", "Te", "Te", "Te", "Zn", "Pd", "Pd", "Pd", "Pd", "Ge", "Pd", "Pd", "Pd", "Pd", "Pd", "Ge", "Ge", "Ge", "Ge", "Pd", "Pd", "Pd", "Pd", "Pd", "Pd", "Pd", "Pd", "Pd", "Pd", "Ge", "Ge", "Ge", "Ge", "Ge", "Pd", "Pd", "Pd", "Pd", "Pd", "Pd", "Pd", "Pd", "Pd", "Pd", "Ge", "Ge", "Ge", "Ge", "Ge", "Pd", "Pd", "Pd", "Pd", "Pd", "Pd", "Pd", "Pd", "Pd", "Pd", "Ge", "Ge", "Ge", "Ge", "Ge", "Pd", "Pd", "Pd", "Pd", "Pd", "Pd", "Pd", "Pd", "Pd", "Pd", "Ge", "Ge", "Ge", "Ge", "Ge", "Pd", "Pd", "Pd", "Pd", "Pd", "Pd", "Pd", "Pd", "Pd", "Pd", "Ge", "Ge", "Ge", "Ge", "Ge"], "cartesian_positions_angstrom": [[1.084, 9.461, -15.042], [-4.052, 4.413, -14.98], [2.016, 5.978, -14.974], [-4.85, 7.865, -14.921], [-5.778, 11.371, -14.923], [-1.089, 10.789, -13.936], [-0.142, 7.178, -13.783], [-1.822, 14.277, -13.696], [-7.119, 9.052, -13.711], [0.72, 3.858, -13.559], [-0.96, 1.6, -13.459], [2.301, 8.027, -13.403], [-4.364, 15.26, -13.36], [1.266, 11.41, -13.39], [-4.594, 9.849, -13.349], [-3.746, 6.289, -13.261], [-1.767, 4.89, -13.219], [-3.478, 12.046, -13.235], [-2.506, 8.502, -13.133], [-5.629, 13.183, -13.049], [0.571, 9.411, -12.121], [-5.144, 7.836, -12.027], [-0.097, 12.78, -11.923], [-6.197, 11.016, -11.769], [1.732, 6.319, -11.723], [-1.842, 10.742, -11.544], [-0.951, 6.641, -11.45], [-2.846, 15.089, -11.397], [-0.149, 2.698, -11.359], [4.271, 8.682, -11.338], [-2.019, 4.379, -10.111], [-2.157, 8.607, -9.971], [2.104, 4.336, -9.908], [-2.216, 12.946, -9.94], [-6.347, 8.904, -9.905], [1.933, 8.481, -9.978], [4.256, 8.642, -8.575], [-4.259, 4.342, -8.528], [-4.395, 12.969, -8.355], [-4.234, 8.622, -8.32], [-0.009, 4.306, -8.324], [-0.104, 8.68, -8.286], [-0.02, 2.1, -6.911], [-0.011, 6.479, -6.846], [0.008, 10.876, -6.893], [-4.309, 6.445, -6.893], [-4.314, 10.812, -6.858], [-4.321, 15.179, -6.929], [-6.486, 6.486, -5.35], [-6.486, 10.809, -5.35], [2.162, 6.486, -5.35], [-2.162, 2.162, -5.35], [-2.162, 6.486, -5.35], [-2.162, 10.809, -5.35], [-6.486, 8.647, -3.822], [-6.486, 12.971, -3.822], [2.162, 8.647, -3.822], [-2.162, 4.324, -3.822], [-2.162, 8.647, -3.822], [-2.162, 12.971, -3.822], [-4.324, 4.324, -2.293], [-4.324, 8.647, -2.293], [-4.324, 12.971, -2.293], [4.324, 8.647, -2.293], [0.0, 4.324, -2.293], [0.0, 8.647, -2.293], [-4.324, 6.486, -0.764], [-4.324, 10.809, -0.764], [-4.324, 15.133, -0.764], [0.0, 2.162, -0.764], [0.0, 6.486, -0.764], [0.0, 10.809, -0.764], [-2.162, 2.162, 0.764], [-2.162, 6.486, 0.764], [-2.162, 10.809, 0.764], [-6.486, 6.486, 0.764], [-6.486, 10.809, 0.764], [2.162, 6.486, 0.764], [-2.162, 4.324, 2.293], [-2.162, 8.647, 2.293], [-2.162, 12.971, 2.293], [-6.486, 8.647, 2.293], [-6.486, 12.971, 2.293], [2.162, 8.647, 2.293], [4.324, 8.647, 3.822], [0.0, 4.324, 3.822], [0.0, 8.647, 3.822], [0.0, 12.971, 3.822], [-4.324, 8.647, 3.822], [-4.324, 12.971, 3.822], [0.0, 2.162, 5.35], [0.0, 6.486, 5.35], [0.0, 10.809, 5.35], [-4.324, 6.486, 5.35], [-4.324, 10.809, 5.35], [-4.324, 15.133, 5.35], [-6.498, 6.528, 6.863], [-6.495, 10.816, 6.886], [2.151, 6.485, 6.899], [2.163, 10.729, 6.883], [-2.144, 6.468, 6.86], [-2.155, 10.839, 6.839], [-2.115, 8.671, 8.33], [-2.056, 4.273, 8.354], [-2.172, 12.999, 8.363], [-6.575, 8.663, 8.434], [2.134, 4.319, 8.456], [2.154, 8.604, 8.506], [-4.312, 8.665, 9.747], [-4.26, 4.488, 9.722], [-4.32, 13.005, 9.92], [-0.05, 8.683, 9.998], [0.033, 4.167, 10.079], [4.298, 8.617, 10.12], [-4.104, 6.596, 11.283], [-4.438, 10.765, 11.3], [0.031, 11.04, 11.377], [-0.686, 6.367, 11.457], [-4.117, 15.029, 11.572], [-0.376, 2.064, 11.781], [-2.176, 11.262, 12.699], [0.185, 8.593, 12.706], [1.22, 4.868, 12.687], [-6.622, 10.31, 12.837], [-6.15, 6.523, 12.932], [1.576, 6.998, 13.989], [-4.997, 14.403, 14.028], [2.739, 9.206, 14.058], [-3.44, 7.178, 14.029], [-2.546, 3.844, 14.129], [-4.19, 10.697, 14.153], [-5.45, 8.578, 14.22], [-4.648, 5.023, 14.254], [0.63, 10.332, 14.39], [-6.143, 12.214, 14.323], [-0.866, 6.177, 14.251], [-2.669, 12.991, 14.624], [0.033, 2.848, 14.533], [-7.812, 8.02, 14.654], [-1.749, 9.551, 14.692], [1.28, 5.177, 15.794], [0.408, 8.258, 15.83], [-5.69, 6.645, 15.86], [-6.471, 10.214, 15.868], [-0.532, 11.833, 15.916], [-1.055, 4.386, 16.142], [-1.94, 7.509, 16.13], [-2.85, 11.105, 16.278], [-3.674, 14.685, 16.234], [-0.179, 0.974, 16.233], [2.921, 7.391, 16.526], [1.912, 10.683, 16.596], [-3.314, 5.45, 16.584], [-4.089, 8.883, 16.513], [-4.98, 12.52, 16.583], [-0.215, 6.38, 17.899], [-1.016, 9.8, 17.881], [-1.901, 13.32, 17.911], [-7.091, 8.165, 17.883], [0.758, 3.024, 17.873], [2.009, 5.227, 18.198], [1.169, 8.537, 18.206], [0.277, 12.004, 18.259], [-4.929, 6.867, 18.222], [-5.759, 10.313, 18.229], [-4.362, 14.545, 18.614], [3.426, 9.354, 18.604], [-1.765, 4.081, 18.547], [-2.653, 7.546, 18.576], [-3.5, 11.013, 18.62], [0.596, 4.787, 20.207], [-0.276, 8.192, 20.206], [-1.157, 11.661, 20.225], [-6.316, 6.528, 20.236], [-7.175, 9.984, 20.226], [-4.037, 16.475, 20.216], [-0.591, 2.618, 20.195], [-1.484, 6.025, 20.192], [-2.315, 9.484, 20.199], [-3.184, 13.004, 20.192], [2.244, 7.097, 20.21], [1.355, 10.52, 20.197], [-3.841, 5.31, 20.166], [-4.683, 8.809, 20.186], [-5.553, 12.302, 20.134], [-4.368, 14.517, 21.796], [3.394, 9.308, 21.805], [-1.814, 4.087, 21.794], [-2.666, 7.54, 21.786], [-3.526, 11.044, 21.751], [2.005, 5.142, 22.209], [1.127, 8.548, 22.186], [0.248, 12.027, 22.2], [-4.922, 6.874, 22.24], [-5.783, 10.361, 22.231], [-7.094, 8.171, 22.578], [0.667, 2.95, 22.51], [-0.211, 6.345, 22.541], [-1.076, 9.842, 22.548], [-1.914, 13.347, 22.53], [2.797, 7.224, 23.817], [1.854, 10.672, 23.792], [-3.249, 5.494, 23.858], [-4.142, 9.024, 23.813], [-4.981, 12.469, 23.779], [-3.626, 14.68, 24.175], [-0.185, 0.883, 24.16], [-1.089, 4.142, 24.182], [-2.005, 7.649, 24.174], [-2.836, 11.308, 24.12]]}, "structure_relaxed_in_r2scan": {"lattice_angstrom": [[4.324, 8.647, 0.0], [-8.647, 8.647, 0.0], [-0.732, -1.114, 39.549]], "species": ["Pd", "Pd", "Pd", "Pd", "Pd", "Pd", "Pd", "Pd", "Pd", "Pd", "Pd", "Ge", "Pd", "Ge", "Ge", "Ge", "Pd", "Pd", "Pd", "Ge", "Pd", "Pd", "Pd", "Pd", "Pd", "Zn", "Zn", "Zn", "Zn", "Pd", "Te", "Te", "Te", "Te", "Te", "Te", "Zn", "Zn", "Zn", "Zn", "Zn", "Zn", "Te", "Te", "Te", "Te", "Te", "Te", "Zn", "Zn", "Zn", "Zn", "Zn", "Zn", "Te", "Te", "Te", "Te", "Te", "Te", "Zn", "Zn", "Zn", "Zn", "Zn", "Zn", "Te", "Te", "Te", "Te", "Te", "Te", "Zn", "Zn", "Zn", "Zn", "Zn", "Zn", "Te", "Te", "Te", "Te", "Te", "Te", "Zn", "Zn", "Zn", "Zn", "Zn", "Zn", "Te", "Te", "Te", "Te", "Te", "Te", "Zn", "Zn", "Zn", "Zn", "Zn", "Zn", "Te", "Te", "Te", "Te", "Te", "Te", "Zn", "Zn", "Zn", "Zn", "Zn", "Zn", "Te", "Te", "Te", "Te", "Te", "Te", "Zn", "Pd", "Pd", "Pd", "Pd", "Ge", "Pd", "Pd", "Pd", "Pd", "Pd", "Ge", "Ge", "Ge", "Ge", "Pd", "Pd", "Pd", "Pd", "Pd", "Pd", "Pd", "Pd", "Pd", "Pd", "Ge", "Ge", "Ge", "Ge", "Ge", "Pd", "Pd", "Pd", "Pd", "Pd", "Pd", "Pd", "Pd", "Pd", "Pd", "Ge", "Ge", "Ge", "Ge", "Ge", "Pd", "Pd", "Pd", "Pd", "Pd", "Pd", "Pd", "Pd", "Pd", "Pd", "Ge", "Ge", "Ge", "Ge", "Ge", "Pd", "Pd", "Pd", "Pd", "Pd", "Pd", "Pd", "Pd", "Pd", "Pd", "Ge", "Ge", "Ge", "Ge", "Ge", "Pd", "Pd", "Pd", "Pd", "Pd", "Pd", "Pd", "Pd", "Pd", "Pd", "Ge", "Ge", "Ge", "Ge", "Ge"], "cartesian_positions_angstrom": [[1.057, 9.465, -15.036], [-4.08, 4.407, -14.974], [1.987, 5.964, -14.959], [-4.866, 7.856, -14.911], [-5.802, 11.373, -14.885], [-1.116, 10.794, -13.92], [-0.158, 7.192, -13.769], [-1.862, 14.272, -13.698], [-7.125, 9.047, -13.74], [0.691, 3.858, -13.551], [-0.952, 1.562, -13.436], [2.274, 8.009, -13.432], [-4.375, 15.301, -13.348], [1.274, 11.405, -13.424], [-4.587, 9.849, -13.362], [-3.794, 6.275, -13.27], [-1.784, 4.922, -13.195], [-3.496, 12.047, -13.21], [-2.521, 8.479, -13.082], [-5.633, 13.218, -13.048], [0.596, 9.442, -12.129], [-5.18, 7.846, -12.034], [-0.062, 12.778, -11.916], [-6.16, 11.019, -11.772], [1.793, 6.356, -11.672], [-1.802, 10.736, -11.51], [-0.865, 6.599, -11.407], [-2.891, 15.092, -11.376], [-0.122, 2.664, -11.347], [4.306, 8.704, -11.223], [-2.034, 4.36, -10.134], [-2.148, 8.584, -9.977], [2.103, 4.321, -9.909], [-2.211, 12.946, -9.946], [-6.292, 8.925, -9.903], [1.929, 8.537, -10.007], [4.286, 8.64, -8.592], [-4.258, 4.343, -8.542], [-4.404, 12.966, -8.366], [-4.21, 8.614, -8.31], [-0.008, 4.3, -8.342], [-0.089, 8.674, -8.296], [-0.023, 2.096, -6.91], [-0.011, 6.472, -6.846], [0.009, 10.873, -6.898], [-4.311, 6.433, -6.888], [-4.31, 10.813, -6.852], [-4.322, 15.181, -6.93], [-6.486, 6.486, -5.35], [-6.486, 10.809, -5.35], [2.162, 6.486, -5.35], [-2.162, 2.162, -5.35], [-2.162, 6.486, -5.35], [-2.162, 10.809, -5.35], [-6.486, 8.647, -3.822], [-6.486, 12.971, -3.822], [2.162, 8.647, -3.822], [-2.162, 4.324, -3.822], [-2.162, 8.647, -3.822], [-2.162, 12.971, -3.822], [-4.324, 4.324, -2.293], [-4.324, 8.647, -2.293], [-4.324, 12.971, -2.293], [4.324, 8.647, -2.293], [0.0, 4.324, -2.293], [0.0, 8.647, -2.293], [-4.324, 6.486, -0.764], [-4.324, 10.809, -0.764], [-4.324, 15.133, -0.764], [0.0, 2.162, -0.764], [0.0, 6.486, -0.764], [0.0, 10.809, -0.764], [-2.162, 2.162, 0.764], [-2.162, 6.486, 0.764], [-2.162, 10.809, 0.764], [-6.486, 6.486, 0.764], [-6.486, 10.809, 0.764], [2.162, 6.486, 0.764], [-2.162, 4.324, 2.293], [-2.162, 8.647, 2.293], [-2.162, 12.971, 2.293], [-6.486, 8.647, 2.293], [-6.486, 12.971, 2.293], [2.162, 8.647, 2.293], [4.324, 8.647, 3.822], [0.0, 4.324, 3.822], [0.0, 8.647, 3.822], [0.0, 12.971, 3.822], [-4.324, 8.647, 3.822], [-4.324, 12.971, 3.822], [0.0, 2.162, 5.35], [0.0, 6.486, 5.35], [0.0, 10.809, 5.35], [-4.324, 6.486, 5.35], [-4.324, 10.809, 5.35], [-4.324, 15.133, 5.35], [-6.496, 6.526, 6.867], [-6.492, 10.814, 6.888], [2.15, 6.487, 6.91], [2.16, 10.731, 6.893], [-2.145, 6.471, 6.875], [-2.154, 10.835, 6.846], [-2.098, 8.678, 8.339], [-2.049, 4.271, 8.355], [-2.168, 12.997, 8.355], [-6.564, 8.663, 8.42], [2.153, 4.311, 8.446], [2.178, 8.609, 8.505], [-4.305, 8.647, 9.748], [-4.261, 4.49, 9.718], [-4.307, 13.007, 9.926], [-0.008, 8.679, 10.011], [0.074, 4.151, 10.091], [4.334, 8.623, 10.137], [-4.069, 6.588, 11.291], [-4.41, 10.767, 11.295], [0.042, 11.031, 11.384], [-0.643, 6.384, 11.374], [-4.102, 15.02, 11.577], [-0.412, 2.064, 11.76], [-2.162, 11.274, 12.695], [0.151, 8.571, 12.732], [1.162, 4.833, 12.693], [-6.641, 10.316, 12.776], [-6.134, 6.537, 12.908], [1.552, 6.978, 14.001], [-5.01, 14.401, 14.021], [2.712, 9.196, 14.114], [-3.452, 7.21, 14.049], [-2.549, 3.838, 14.204], [-4.204, 10.718, 14.125], [-5.461, 8.598, 14.229], [-4.648, 5.032, 14.271], [0.603, 10.322, 14.394], [-6.152, 12.21, 14.31], [-0.897, 6.148, 14.253], [-2.681, 13.013, 14.617], [0.031, 2.843, 14.473], [-7.83, 8.021, 14.634], [-1.788, 9.542, 14.681], [1.277, 5.151, 15.81], [0.379, 8.253, 15.828], [-5.699, 6.659, 15.862], [-6.484, 10.215, 15.871], [-0.552, 11.83, 15.904], [-1.047, 4.358, 16.156], [-1.946, 7.481, 16.121], [-2.86, 11.105, 16.264], [-3.69, 14.706, 16.225], [-0.202, 1.001, 16.214], [2.902, 7.398, 16.526], [1.865, 10.667, 16.644], [-3.336, 5.446, 16.614], [-4.088, 8.89, 16.526], [-4.96, 12.518, 16.579], [-0.212, 6.378, 17.901], [-1.037, 9.8, 17.89], [-1.921, 13.306, 17.895], [-7.071, 8.179, 17.892], [0.748, 3.026, 17.886], [2.018, 5.225, 18.202], [1.167, 8.55, 18.189], [0.273, 12.013, 18.241], [-4.928, 6.852, 18.212], [-5.766, 10.326, 18.223], [-4.354, 14.556, 18.61], [3.439, 9.349, 18.604], [-1.765, 4.091, 18.566], [-2.649, 7.536, 18.571], [-3.506, 11.008, 18.62], [0.624, 4.808, 20.23], [-0.247, 8.198, 20.221], [-1.128, 11.675, 20.232], [-6.286, 6.518, 20.246], [-7.141, 10.003, 20.257], [-4.0, 16.489, 20.218], [-0.565, 2.624, 20.2], [-1.466, 6.034, 20.208], [-2.293, 9.487, 20.199], [-3.162, 13.008, 20.188], [2.272, 7.121, 20.181], [1.378, 10.527, 20.175], [-3.818, 5.323, 20.181], [-4.669, 8.806, 20.156], [-5.532, 12.32, 20.119], [-4.381, 14.522, 21.778], [3.383, 9.295, 21.81], [-1.824, 4.071, 21.795], [-2.677, 7.552, 21.794], [-3.532, 11.042, 21.738], [1.99, 5.171, 22.229], [1.122, 8.526, 22.201], [0.244, 12.019, 22.22], [-4.921, 6.865, 22.257], [-5.784, 10.39, 22.269], [-7.088, 8.177, 22.591], [0.643, 2.936, 22.544], [-0.275, 6.315, 22.592], [-1.105, 9.846, 22.573], [-1.945, 13.35, 22.568], [2.783, 7.212, 23.797], [1.858, 10.682, 23.801], [-3.246, 5.496, 23.86], [-4.156, 9.029, 23.805], [-4.992, 12.475, 23.766], [-3.636, 14.685, 24.17], [-0.186, 0.884, 24.164], [-1.091, 4.154, 24.192], [-2.019, 7.664, 24.196], [-2.854, 11.309, 24.121]]}}], "notes_on_the_results": {"notes": ["in cell 1 the two interfaces together are rich in the semiconductor's anions, as the search could choose among a face's endings and add atoms; a real contact with fewer to draw on could have another barrier", "the search could add or remove atoms at the chemical potentials given, as if from a reservoir, and the interface energy includes what that gained; had the two crystals been their only source, with pure elements left over, the same cells would give 1.32 J/m², or less if those elements reacted in turn", "the calculated gap is 0.2 to 0.4 eV narrower than the measured one"]}, "run_times": ["structure search with the learned potential PET-MAD, 2 runs (166 to 210 atoms): 986 to 1,632 s each on 16 vCPUs (AMD EPYC).", "r²SCAN relaxation in our DFT code (166 atoms): 359 s on 16 vCPUs (AMD EPYC).", "r²SCAN single point in our DFT code (166 atoms): 601 s on 60 vCPUs (AMD EPYC).", "r²SCAN relaxation in our DFT code (210 atoms): 198 s on 60 vCPUs (AMD EPYC).", "r²SCAN single point in our DFT code (210 atoms): 305 s on 60 vCPUs (Intel Xeon)."]}